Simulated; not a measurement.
{"formula": "AgAu4Zn", "space_group": "C2/m", "property": "optical response and colour of a metal", "method": {"name": "r²SCAN", "program": "dft", "known_error": "In our tests on 21 metals, its reflectance near 633 nm missed the measured one by 4 percentage points in the median, but by 19 to 28 in copper, TiN and AuAl₂, and in an earlier test by 38 in VN."}, "notes": ["The spectrum is that of independent particles, without local fields or spin–orbit coupling. The free electrons' damping isn't calculated, but taken as 0.1 eV. The transitions between bands are smeared by 0.1 eV, and their lifetimes, which would smooth peaks and dips, are left out.", "A reflectance is a flat surface's at normal incidence, and the colour is that of its mirror reflection in daylight. They and ε are means over polarisations. The film is free-standing and has that mean ε, and the sunlight is AM1.5G. The sphere is far smaller than the wavelength, and a value for a range is a mean over photon energy.", "r²SCAN puts the filled d bands of Au too high, so any transitions from them begin too low, in a true metal by some tenths of an eV.", "The lowest plasmon is taken as the first energy at which ε₁ rises through zero with an ε₂ under 2, or under 5 if that zero is sharp."], "structure": {"cell": {"a": 4.944, "b": 8.824, "c": 4.909, "beta": 108.34}, "sites": [["Ag", "2a", 0, 0, 0], ["Au", "4g", 0, 0.339, 0], ["Au", "4h", 0, 0.1645, 0.5], ["Zn", "2d", 0, 0.5, 0.5]], "relaxed_in": "r²SCAN", "starting_structure": "a calculated one from the Alexandria database"}, "values": {"unscreened_plasma_energy_of_free_electrons_eV": 8.13, "least_unscreened_plasma_energy_over_polarisations_eV": 7.96, "polarisation_of_plasmon_and_onset": "none, as they are those of the mean ε", "lowest_plasmon_eV": null, "interband_onset_eV": null, "reflectance_percent": {"450 nm": 43, "550 nm": 82, "633 nm": 89, "650 nm": 90}, "permittivity_at_633_nm": {"ε1": -16, "ε2": 3.9}, "interband_ε2": {"0.5 eV": 63, "0.75 eV": 37, "1 eV": 18, "1.25 eV": 8.7, "1.5 eV": 5.2, "2 eV": 2.9, "3 eV": 7.2, "5 eV": 4.3}, "plasmonic_quality_−ε1/ε2_at_633_nm": 4.0, "colour_CIELAB": {"L*": 91, "a*": -2, "b*": 31, "C*": 31}, "sunlight_absorbed_by_an_opaque_piece_percent": 18, "daylight_through_a_10_nm_film_percent": 56, "width_of_hyperbolic_range_eV": 0.0, "absorption_of_a_small_sphere_in_water_um2_per_um3": {"400 to 700 nm": 32, "700 to 1350 nm": 1.1}, "mean_interband_ε2_from_800_to_2500_nm": 23}, "ground_state": {"method": "r²SCAN", "program": "dft", "energy_above_hull_meV_per_atom": 28, "magnetic_order": "none"}, "notes_on_the_results": {"notes": ["The free electrons' plasma energy is 8.13 eV (8.3 along b, 8.1 at 46° from c and 8.0 at 27° from a). The mean ε₁ first rises through zero at 5.66 eV, but with an ε₂ of 3.9 that is too damped to count as a plasmon. With such a loss a zero counts only if its width is under a fifth of its energy, and this one's width is more than that energy. The mean ε has no plasmon up to 23 eV.", "Up to 8 eV, the mean ε₂ of the transitions between bands has a local peak of 7.7 at 3.3 eV. It is already over 1 at 0.3 eV, the lowest energy that is looked at, so no onset is given.", "At 633 nm, depending on the polarisation, the reflectance runs from 87 to 90%, a contrast of 3 points.", "Between 0.5 and 5 eV, a small sphere of it in water absorbs with its most prominent peak at 2.47 eV, where its cross-section for each volume is 65 μm² per μm³ and ε is −4.0 + 3.3i for the polarisation that absorbs most. By 5 eV that cross-section has risen further, to 87. The sphere's plasmon needs ε₁ near −3.5 and a small ε₂.", "From 5.58 eV to 5.72 eV, ε₁ is negative for one polarisation and positive for another. But to count as hyperbolic it has to be larger in size than ε₂ in both, and no such range is 0.05 eV wide. Within that stretch it comes nearest at 5.65 eV, where ε is −0.11 + 3.8i at 32° from a and 0.10 + 3.8i along b."]}, "run_times": {"this_property": ["r²SCAN single point with independent-particle optics (6 atoms, 600 k-points, 86 bands, k·p interpolation between the k-points): 93 s on 4 vCPUs (AMD EPYC)."]}}